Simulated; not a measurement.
{"formula": "SrNiO3", "space_group": "P6_3/mmc", "property": "Seebeck coefficient against doping and temperature", "of": {"carriers": "holes"}, "method": {"name": "Boltzmann equation at a constant relaxation time, on HSE06's bands with spin–orbit coupling", "program": "The DFT code and BoltzTraP2 26.3.1", "known_error": "In our only tests with gaps over 1 eV in r²SCAN, on three oxides and TiCoSb, whose gaps reach 2.2 eV, it fell short of all 14 measured coefficients, typically by a third. Our tests had bands that were fitted to HSE06's levels at fewer k-points."}, "notes": ["Each mass is that of one parabolic band with as many holes and the same conductivity or Seebeck coefficient.", "The values without an axis are for grains of all orientations side by side.", "While one sign of carrier conducts, the coefficient depends on how the relaxation time changes with energy, and not on its length. The second set of values has scattering in proportion to the density of states, which in doped crystals missed measurements by more, nearly always falling short, and sometimes had the wrong sign.", "Doping only moves the Fermi level in the static crystal's bands, which is crude at 10²¹ per cm³. Phonon drag and polarons are left out, and whether the crystal can be so doped or so heated isn't calculated.", "The remaining notes are on the crystal's structure and ground state.", "In a compound of low-spin Fe, Co or Ni without moments, the gap in r²SCAN+U can be too wide as well as too narrow."], "caution": "Some of these results are doubtful; see the notes after them.", "values": {"net_doping_per_cm3": [1e+18, 1e+19, 1e+20, 1e+21], "seebeck_coefficient_microvolt_per_K": {"300 K": [695, 498, 310, 173], "600 K": [830, 632, 435, 245], "900 K": [874, 676, 478, 281]}, "seebeck_coefficient_with_scattering_by_density_of_states_microvolt_per_K": {"300 K": [587, 389, 199, 88], "600 K": [728, 530, 335, 168], "900 K": [799, 601, 404, 217]}, "seebeck_coefficient_by_axis_microvolt_per_K": {"a": {"300 K": [711, 514, 326, 177], "600 K": [834, 636, 439, 247], "900 K": [873, 675, 476, 279]}, "c": {"300 K": [645, 448, 259, 149], "600 K": [808, 610, 415, 239], "900 K": [880, 682, 484, 292]}}, "conductivity_over_relaxation_time_1e18_per_ohm_m_s": {"300 K": [0.0078, 0.078, 0.76, 7.3], "600 K": [0.0077, 0.077, 0.77, 7.7], "900 K": [0.0071, 0.071, 0.71, 7.0]}, "conductivity_over_relaxation_time_by_axis_1e18_per_ohm_m_s": {"a": {"300 K": [0.0088, 0.088, 0.88, 9.2], "600 K": [0.0095, 0.095, 0.95, 9.7], "900 K": [0.0089, 0.089, 0.89, 8.8]}, "c": {"300 K": [0.0056, 0.056, 0.52, 3.6], "600 K": [0.004, 0.04, 0.4, 3.7], "900 K": [0.0036, 0.036, 0.36, 3.5]}}, "fermi_level_below_the_valence_band_top_eV": {"300 K": [-0.13, -0.07, -0.01, 0.07], "600 K": [-0.34, -0.22, -0.1, 0.03], "900 K": [-0.58, -0.4, -0.22, -0.03]}, "conductivity_mass_in_electron_masses": {"300 K": [3.6, 3.6, 3.7, 3.9], "600 K": [3.7, 3.7, 3.7, 3.7], "900 K": [4.0, 4.0, 4.0, 4.0]}, "seebeck_mass_in_electron_masses": {"300 K": [4.8, 4.8, 5.1, 7.5], "600 K": [6.8, 6.8, 6.8, 7.0], "900 K": [6.4, 6.4, 6.4, 6.3]}, "highest_power_factor_over_relaxation_time_1e10_W_per_m_K2_s": {"300 K": 22, "600 K": 46, "900 K": 56}, "doping_at_that_power_factor_per_cm3": {"300 K": 1e+21, "600 K": 1e+21, "900 K": 1e+21}, "seebeck_coefficient_at_that_power_factor_microvolt_per_K": {"300 K": 173, "600 K": 245, "900 K": 281}, "gap_of_these_bands_eV": 3.03}, "structure": {"cell": {"a": 5.379, "c": 4.734}, "sites": [["Sr", "2c", "1/3", "2/3", 0.25], ["Ni", "2a", 0, 0, 0], ["O", "6h", 0.8459, 0.6918, 0.25]], "relaxed_in": "r²SCAN+U (U = 2.4 eV on Ni)", "starting_structure": "a calculated one from the Materials Cloud three-dimensional crystals database, as copied in the data set Massive Atomic Diversity"}, "ground_state": {"method": "r²SCAN+U", "program": "dft", "energy_above_hull_meV_per_atom": 17, "magnetic_order": "none"}, "notes_on_the_results": {"notes": ["HSE06's levels were calculated at every k-point. A rough fit to them, from r²SCAN's bands, served only to choose the first of those k-points.", "The bands have a gap of 3.03 eV, against a gap of 1.67 eV in r²SCAN with spin–orbit coupling.", "Within 0.3 eV of their top, the valence bands have maxima at Γ (one valley), at a point near k = (0, 0, 0.18) (2 valleys, 0.12 eV lower) and at A (one valley, shared by 2 bands, 0.23 eV lower). Here k is in the reciprocal axes of the conventional cell. Valleys with a barrier of under 15 meV between them count as one. Where two bands cross, the interpolation can make the crossing look like a valley.", "The sums count the calculated bands' states within 1.2 eV of the band edges, with BoltzTraP2's limit on the Fermi function's argument (fd._FD_XMAX) set to 60. For the second set, our script finds the mean squared velocity at each energy in bins of 0.005 meV, on up to eight randomly shifted k-meshes.", "BoltzTraP2 interpolated the bands from 125 k-points that symmetry leaves distinct, and misses further points near the edges by about 3 meV. As a check, the sums were repeated with those further points in the interpolation, with other random shifts. That changes the given tables of Seebeck coefficients and conductivities by 4% or less, with a coefficient's size taken as at least 86 μV/K and at most 500.", "The highest power factor is sought among the dopings of 10¹⁷ to 10²¹ per cm³ that give the coefficient the carriers' own sign, and leave the Fermi level within 0.5 eV of the gap. At 300, 600 and 900 K it is still rising at one of those limits.", "The remaining notes are on the crystal's structure and ground state.", "The crystal lies 17 meV per atom above another structure of this formula, one from our own calculations in space group Pnma."]}, "run_times": {"this_property": ["r²SCAN single point, 2 runs (10 atoms): 2 s (5×5×5 k-mesh) and 5 s (392 k-points) on 4 vCPUs (AMD EPYC).", "r²SCAN single point with band energies, 2 runs (10 atoms, 5×5×5 k-mesh): 6 s (bands at 23 k-points) and 19 s (bands at 70 k-points) on 4 vCPUs.", "r²SCAN+SOC single point with band energies, 5 runs (10 atoms, 5×5×5 k-mesh): from 11 s (bands at 40 k-points) to 28 s (bands at 21 k-points) on 16 vCPUs, summing to 1.7 min.", "r²SCAN+SOC single point with band energies (10 atoms, 5×5×5 k-mesh, bands at 9 k-points): 46 s on 4 vCPUs (AMD EPYC).", "Gaussian-process model of a hybrid's correction to the bands, 5 runs: 2 to 3 s each on 4 vCPUs (AMD EPYC), summing to 13 s.", "HSE06+SOC single point with band energies, 4 runs (10 atoms, 36 k-points, light settings): from 2.8 min (bands at 17 k-points) to 6.6 min (bands at 21 k-points) on 16 vCPUs, summing to 15 min.", "HSE06+SOC single point with band energies, 2 runs (10 atoms, 36 k-points, light settings): 6.0 min (bands at 13 k-points) and 13 min (bands at 186 k-points) on 16 vCPUs (Intel Xeon).", "BoltzTraP2, band interpolation and Boltzmann transport, 2 runs (10 atoms, 12 bands): 28 s (125 irreducible k-points) and 33 s (165 irreducible k-points) on 4 vCPUs (AMD EPYC).", "BoltzTraP2, band interpolation and search for valleys (10 atoms, 12 bands, 125 irreducible k-points): 4 s on 4 vCPUs (AMD EPYC).", "Together these used 9.6 vCPU-hours."]}}